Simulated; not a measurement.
{"formula": "ZnGeAs2", "space_group": "P-4m2", "property": "Seebeck coefficient against doping and temperature", "of": {"carriers": "holes"}, "method": {"name": "Boltzmann equation at a constant relaxation time, on HSE06's bands with spin–orbit coupling", "program": "The DFT code and BoltzTraP2 26.3.1", "known_error": "In our tests on five undoped semimetals at 300 K, it had the wrong sign in two, and missed the measured coefficients by 8 to 79 μV/K, while it gave another, Fe₂VAl, a false gap of about 1 eV. In later tests with the DFT code on ScAs and WSi₂, whose bands overlap by over 1 eV, it had the right signs, and missed their small coefficients by up to 7 μV/K. Our only test on a doped crystal whose bands overlap by over 0.1 eV in r²SCAN was Cu₃SbSe₄, which is really a semiconductor, and there it missed measured coefficients by up to 370 μV/K. Our tests had bands that were fitted to HSE06's levels at fewer k-points."}, "notes": ["The undoped values hang on the gap, and the coefficient above all on the assumption that electrons and holes have the same relaxation time.", "Each mass is that of one parabolic band with as many holes and the same conductivity or Seebeck coefficient. Those are of the holes alone, and count the undoped crystal's own among them.", "The values without an axis are for grains of all orientations side by side.", "While one sign of carrier conducts, the coefficient depends on how the relaxation time changes with energy, and not on its length. The second set of values has scattering in proportion to the density of states, which in doped crystals missed measurements by more, nearly always falling short, and sometimes had the wrong sign.", "Doping only moves the Fermi level in the static crystal's bands, which is crude at 10²¹ per cm³. Phonon drag and polarons are left out, and whether the crystal can be so doped or so heated isn't calculated."], "caution": "Some of these results are doubtful; see the notes after them.", "structure": {"cell": {"a": 3.98, "c": 5.685}, "sites": [["Zn", "1a", 0, 0, 0], ["Ge", "1c", 0.5, 0.5, 0.5], ["As", "2g", 0, 0.5, 0.2435]], "relaxed_in": "r²SCAN", "starting_structure": "a calculated one from the Materials Project"}, "values": {"net_doping_per_cm3": [1e+18, 1e+19, 1e+20, 1e+21], "seebeck_coefficient_microvolt_per_K": {"300 K": [138, 198, 93, 35], "600 K": [-69, 127, 165, 68], "900 K": [-67, 0, 199, 100]}, "seebeck_coefficient_with_scattering_by_density_of_states_microvolt_per_K": {"300 K": [46, 51, 44, 13], "600 K": [-138, -60, 70, 26], "900 K": [-130, -122, 34, 39]}, "seebeck_coefficient_by_axis_microvolt_per_K": {"a": {"300 K": [142, 193, 93, 34], "600 K": [-68, 126, 163, 68], "900 K": [-70, -3, 196, 101]}, "c": {"300 K": [124, 212, 94, 36], "600 K": [-71, 128, 170, 69], "900 K": [-59, 8, 206, 98]}}, "conductivity_over_relaxation_time_1e18_per_ohm_m_s": {"300 K": [0.15, 0.81, 7.0, 59], "600 K": [1.1, 1.2, 6.8, 59], "900 K": [3.2, 3.0, 6.9, 58]}, "conductivity_over_relaxation_time_by_axis_1e18_per_ohm_m_s": {"a": {"300 K": [0.18, 0.9, 7.6, 61], "600 K": [1.2, 1.3, 7.4, 61], "900 K": [3.4, 3.2, 7.4, 61]}, "c": {"300 K": [0.11, 0.63, 5.8, 55], "600 K": [0.95, 0.98, 5.8, 54], "900 K": [2.7, 2.5, 6.0, 53]}}, "undoped_seebeck_coefficient_microvolt_per_K": {"300 K": -111, "600 K": -91, "900 K": -74}, "undoped_seebeck_coefficient_with_scattering_by_density_of_states_microvolt_per_K": {"300 K": -99, "600 K": -143, "900 K": -131}, "undoped_seebeck_coefficient_by_axis_microvolt_per_K": {"a": {"300 K": -99, "600 K": -91, "900 K": -77}, "c": {"300 K": -146, "600 K": -93, "900 K": -66}}, "undoped_conductivity_over_relaxation_time_1e18_per_ohm_m_s": {"300 K": 0.14, "600 K": 1.2, "900 K": 3.2}, "undoped_conductivity_over_relaxation_time_by_axis_1e18_per_ohm_m_s": {"a": {"300 K": 0.16, "600 K": 1.3, "900 K": 3.5}, "c": {"300 K": 0.12, "600 K": 0.99, "900 K": 2.7}}, "undoped_carriers_of_each_sign_per_cm3": {"300 K": 4.8e+17, "600 K": 4.5e+18, "900 K": 1.3e+19}, "fermi_level_below_the_valence_band_top_eV": {"300 K": [-0.02, 0.05, 0.16, 0.45], "600 K": [-0.05, -0.01, 0.14, 0.44], "900 K": [-0.08, -0.05, 0.1, 0.43]}, "conductivity_mass_in_electron_masses": {"300 K": [0.29, 0.35, 0.4, 0.48], "600 K": [0.38, 0.39, 0.41, 0.48], "900 K": [0.42, 0.42, 0.43, 0.49]}, "seebeck_mass_in_electron_masses": {"300 K": [0.32, 0.45, 0.71, 1.2], "600 K": [0.61, 0.64, 0.77, 1.2], "900 K": [0.78, 0.79, 0.86, 1.2]}, "highest_power_factor_over_relaxation_time_1e10_W_per_m_K2_s": {"300 K": 7.1, "600 K": 27, "900 K": 58}, "doping_at_that_power_factor_per_cm3": {"300 K": 1e+21, "600 K": 1e+21, "900 K": 1e+21}, "seebeck_coefficient_at_that_power_factor_microvolt_per_K": {"300 K": 35, "600 K": 68, "900 K": 100}, "with_a_coefficient_of_at_least_100_microvolt_per_K": {"highest_power_factor_over_relaxation_time_1e10_W_per_m_K2_s": {"300 K": 6.0, "600 K": 24}, "doping_at_that_power_factor_per_cm3": {"300 K": 8e+19, "600 K": 4e+20}, "seebeck_coefficient_at_that_power_factor_microvolt_per_K": {"300 K": 101, "600 K": 101}}, "gap_of_these_bands_eV": 0.09}, "ground_state": {"method": "r²SCAN", "program": "dft", "energy_above_hull_meV_per_atom": 27, "magnetic_order": "none"}, "notes_on_the_results": {"notes": ["HSE06's levels were calculated at every k-point. A rough fit to them, from r²SCAN's bands, served only to choose the first of those k-points.", "The bands have a gap of 0.09 eV. A narrow gap or an overlap can change much with the method, and these results with it.", "Within 0.3 eV of their top, the valence bands have maxima at Γ (one valley) and at Γ (one valley, 0.12 eV lower).", "The sums count the calculated bands' states within 1.2 eV of the band edges, with BoltzTraP2's limit on the Fermi function's argument (fd._FD_XMAX) set to 60. For the second set, our script finds the mean squared velocity at each energy in bins of 0.005 meV, on up to eight randomly shifted k-meshes.", "BoltzTraP2 interpolated the bands from 262 k-points that symmetry leaves distinct, and misses further points near the edges by about 2 meV. As a check, the sums were repeated with those further points in the interpolation, and on a coarser mesh of the interpolated bands, each time with other random shifts. That changes the given tables of Seebeck coefficients and conductivities by 5% or less, with a coefficient's size taken as at least 86 μV/K and at most 500.", "If the real crystal has a gap, even HSE06 may leave it too narrow or closed, since the structure was relaxed without one, which can move the bonds that set it.", "The undoped crystal's own electrons and holes change the coefficient by 10 μV/K or more up to 10¹⁸ per cm³ at 300 K, up to 10¹⁹ at 600 K and up to 10²⁰ at 900 K, and the second set's often at heavier doping and lower temperature too. Those values, of which some even have their sign reversed, hang on the gap, and on giving electrons and holes the same relaxation time.", "The highest power factor is sought among the dopings of 10¹⁷ to 10²¹ per cm³ that give the coefficient the carriers' own sign, and leave the Fermi level within 0.5 eV of the gap. At 300, 600 and 900 K it is still rising at one of those limits. At 300 and 600 K its coefficient is under 100 μV/K in size, so the carriers' own conduction of heat would leave a poor thermoelectric.", "The remaining notes are on the crystal's structure and ground state.", "The crystal lies 27 meV per atom above another structure of this formula, a measured one (COD 2310650) in space group I-42d.", "The ground state's bands, in r²SCAN, touch or overlap only slightly, and that functional can close a real gap."]}, "run_times": {"this_property": ["r²SCAN+SOC single point with band energies, 5 runs (4 atoms, 576 k-points): from 10 s (bands at 54 k-points) to 17 s (bands at 212 k-points) on 16 vCPUs (AMD EPYC), summing to 67 s.", "r²SCAN+SOC single point with band energies, 3 runs (4 atoms, 576 k-points): from 19 s (bands at 4 k-points) to 21 s (bands at 16 k-points) on 4 vCPUs (AMD EPYC), summing to 59 s.", "Gaussian-process model of a hybrid's correction to the bands, 5 runs: 2 s each on 4 vCPUs (Intel Xeon), summing to 10 s.", "HSE06+SOC single point with band energies, 4 runs (4 atoms, 72 k-points, light settings): from 46 s (bands at 28 k-points) to 61 s (bands at 20 k-points) on 16 vCPUs (AMD EPYC), summing to 3.4 min.", "HSE06+SOC single point with band energies, 2 runs (4 atoms, 72 k-points, light settings): 7.3 min (bands at 187 k-points) and 13 min (bands at 186 k-points) on 16 vCPUs (Intel Xeon).", "BoltzTraP2, band interpolation and Boltzmann transport, 3 runs (4 atoms, 8 bands): from 30 s to 49 s (both of those: 262 irreducible k-points) on 4 vCPUs (AMD EPYC), summing to 1.9 min.", "BoltzTraP2, band interpolation and search for valleys (4 atoms, 8 bands, 262 irreducible k-points): 25 s on 4 vCPUs (AMD EPYC).", "Together these used 6.8 vCPU-hours."]}}